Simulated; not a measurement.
{"formula": "La4GeSiN", "space_group": "Cmcm", "property": "magnetic ground state among collinear orders", "method": {"name": "r²SCAN", "program": "dft", "known_error": "On metals with no moment on V to Ni or in an f shell in our tests, it told rightly whether a magnet has a net moment or is an antiferromagnet in 4 of 7, gave moments to 7 of 18 that have no magnetic order, and made weak magnets' moments several times too large. Its competing phases and elements may have used any of our builds. Put on one zero, their energies agreed within 0.13 meV per atom in nine of ten, but about one magnetic run in fifty ended in another state."}, "notes": ["The moments are spins alone, and a site's is that within a sphere whose radius is about 0.4 of its atom's shortest bond.", "A label such as La1 counts that element's sites, in the structure's order.", "The polarisation is averaged over about 0.1 eV."], "caution": "Some of these results are doubtful; see the notes after them.", "structure": {"cell": {"a": 6.875, "b": 16.37, "c": 6.882}, "sites": [["La", "4c", 0, 0.0703, 0.25], ["La", "4c", 0, 0.4229, 0.25], ["La", "8d", 0.25, 0.25, 0], ["Ge", "4c", 0, 0.6142, 0.25], ["Si", "4c", 0, 0.8866, 0.25], ["N", "4c", 0, 0.2712, 0.25]], "relaxed_in": "r²SCAN", "starting_structure": "a calculated one from the Alexandria database"}, "values": {"magnetic_order": "ferromagnetic", "kind_of_order_is_decided_in_this_method": false, "net_moment_μB_per_formula_unit": 0.34, "magnetisation_T": 0.02, "site_moments_μB": {"La1": 0.09}, "spin_polarisation_at_fermi_level_percent": 23, "list_of_orders": [{"order": "parallel spins", "energy_meV_per_magnetic_atom": -3.8}, {"order": "no moments", "energy_meV_per_magnetic_atom": 0}]}, "ground_state": {"method": "r²SCAN", "program": "dft", "energy_above_hull_meV_per_atom": 62}, "notes_on_the_results": {"notes": ["By their coarse meshes of k-points, the list's energies can be several meV off.", "The magnetic order is undecided, since a rougher run with opposed spins, which are slight within the atomic spheres, ended near or below parallel spins and wasn't followed up. The values are for the lowest of the other states. DFT often gives a metal weak moments that the real one lacks, so this one's may not be real.", "No state is clearly lower than this one, of those found from eight collinear starts. The list's distances and energies, per magnetic atom, are from rougher runs with fewer k-points, on the structure relaxed from parallel spins. With the full k-points, and relaxed only where that promised a gain, the best other state lies 5.1 meV per magnetic atom higher. Most of the moment lies outside the spheres of the atoms that count as magnetic, so these energies aren't couplings between those atoms' spins. One rougher run, whose opposed spins are slight within the atomic spheres, ended 1.9 meV per magnetic atom above parallel spins, and isn't counted among the other states. So parallel spins may lead by less or not at all. The atoms that count as magnetic here are 1/4 of the La."]}}